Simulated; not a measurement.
{"formula": "SrSc2O4", "space_group": "Pnma", "property": "point defect", "of": {"defect": "La on Sr's site"}, "method": {"name": "HSE06 supercell at one k-point, with the atoms held where r²SCAN left them after a search in PBEsol, and corrected for its size", "program": "VASP 6.6.1, with our DFT code for the band gap and the permittivities, and pydefect 0.10.1 for the correction"}, "notes": ["Charges from +1 to −1 were calculated, in a supercell of 84 atoms whose images lie 9.6 Å apart. There, at one mean-value k-point, away from Γ, VASP relaxed ten defect structures with PBEsol, and then, with r²SCAN, the best at each charge that the defect held. A relaxation stops, often at its first step in the second functional, once it is predicted to gain under 4 meV more in the first or 8 meV in the second, and that gain is counted. One that runs out of steps may have up to 50 meV left. The size correction (after Kumagai and Oba) uses a static permittivity of 16 to 21 by axis.", "Only the nearest neighbours are listed, so longer bonds may be left out.", "The remaining notes are on the crystal's structure and ground state.", "The gap in r²SCAN is typically 20 to 30% too narrow, by our tests."], "caution": "Some of these results are doubtful; see the notes after them.", "structure": {"cell": {"a": 9.696, "b": 3.186, "c": 11.295}, "sites": [["Sr", "4c", 0.2447, 0.25, 0.1537], ["Sc", "4c", 0.0697, 0.25, 0.39], ["Sc", "4c", 0.0787, 0.25, 0.8939], ["O", "4c", 0.0745, 0.25, 0.5737], ["O", "4c", 0.2925, 0.25, 0.8403], ["O", "4c", 0.3835, 0.25, 0.5205], ["O", "4c", 0.4782, 0.25, 0.2834]], "relaxed_in": "r²SCAN", "starting_structure": "a calculated one from the Alexandria database"}, "values": {"host_band_gap_eV": 5.15, "stable_charges": [1, 0], "transition_levels": [{"charges": "+1/0", "above_valence_band_eV": null, "below_conduction_band_eV": null}]}, "ground_state": {"method": "r²SCAN", "program": "our DFT code", "energy_above_hull_meV_per_atom": 0, "magnetic_order": "none"}, "notes_on_the_results": {"notes": ["VASP then ran HSE06 on three of the defect's structures and on the perfect cell, with the atoms held. Those are the states that were stable in r²SCAN or might become so, with any other spin that lay lowest in PBEsol but that neither of the two could hold, and the hybrid hasn't tested any other charge. The valence-band top is the perfect cell's highest level, moved by r²SCAN's step from its k-point to the true top, and the gap of 5.2 eV is HSE06's by our DFT code.", "A carrier is widely spread in the hybrid. In so small a cell its exchange with itself and the size correction then make its level too deep, so that isn't settled.", "As the Fermi level rises through the gap, the defect's charge goes from +1 to 0. (+1/0) isn't settled, and came out 4.98 eV above the valence-band top and 0.18 eV below the conduction-band bottom. No negative state was found to be stable in the gap (though the crossing (0/−1) lies only 0.13 eV inside the conduction band).", "Counting from the valence-band top, the study from r²SCAN's energies, in the same gap, has (+1/0) not settled.", "At a charge of +1, it has 8 O at 2.45 to 2.64 Å, where Sr had 8 O at 2.52 to 2.70 Å. At a charge of 0, with one unpaired electron, it has 8 O at 2.48 to 2.63 Å, where Sr had 8 O at 2.52 to 2.70 Å.", "At a charge of 0 a carrier has a wide orbital, which in so small a cell gains up to 0.12 eV too much by exchange with itself, so it may be bound that much less. At a charge of 0 the structure wasn't relaxed in the hybrid, and may spread the electron too far in so polar a crystal, so its level may be deeper.", "Where La has a partly filled d or f shell, its levels are less sure, since its structures and spins come from semilocal functionals, and a hybrid too can misplace such a shell. At a charge of −1 the extra electrons spread widely from each of the search's usual starting structures that settled in PBEsol, whose conduction band lies too low. So four distorted starting structures were relaxed again at a k-point where that band lies 0.66 eV higher. None gave a settled structure with those electrons localised in the gap. A DX centre isn't ruled out.", "HSE06 often makes so wide a gap too narrow, by a few tenths of an eV or, in the widest, by over 2 eV, so levels may lie further from one edge or both than is given, and one just inside the true gap may be missed.", "The remaining notes are on the crystal's structure and ground state.", "Only estimates put some other structures of this formula higher, so one may still be lower. They rest partly on a stored DFT result in ABINIT's r²SCAN, shifted by a fit to the scale of our DFT code's r²SCAN, and partly on a structure that a learned potential relaxed, and DFT didn't."], "on_the_method": {"known_error": "Twenty donors' levels were 0.13 eV from measured ones on average, but the eight deeper than 0.1 eV were 0.3 off and the worst 1.2."}}, "run_times": {"this_property": ["Our DFT code, r²SCAN single point (28 atoms, 24 k-points): 12 s on 4 vCPUs (AMD EPYC).", "Our DFT code, HSE06 single point with band energies (28 atoms, 24 k-points, bands at 1 k-point): 1.9 min on 16 vCPUs (AMD EPYC).", "Our DFT code, r²SCAN single point with band energies (28 atoms, 81 k-points, bands at 4 k-points): 7 s on 16 vCPUs (AMD EPYC).", "Our DFT code, r²SCAN DFPT Γ-point phonons, permittivity and Born charges with their ground state (28 atoms, 24 k-points, further k-points of its own for the field's response): 60 s on 16 vCPUs (AMD EPYC).", "pydefect, finite-size charge corrections, 18 runs: 2 to 5 s each on 4 vCPUs (AMD EPYC), summing to 49 s.", "Its runs, timed or not, include those on the perfect crystal, and the semilocal search for the defect's structures."]}}